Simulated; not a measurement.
{"formula": "CoPtTeO6", "space_group": "P4_2nm", "property": "refractive index and optical absorption", "method": {"name": "r²SCAN+U by independent particles, moved to HSE06's gap, without excitons, local fields, phonons or spin–orbit coupling", "program": "dft", "known_error": "We have no test on magnets, and in our tests on 54 other crystals with direct gaps over 1.2 eV, it missed the refractive index measured below the gap by 3% on average."}, "notes": ["In a magnet one shift for all transitions is crude, and those within an ion's own shell, which colour many such crystals, are missing. If p, d or f levels of Pt and Te form a band edge, spin–orbit coupling mixes them, which can brighten a weak or forbidden transition, though not one that parity forbids, and can shrink the spread between polarisations.", "The onsets share the error of HSE06's gap. In our tests on 44 magnetic insulators of 3d metals, HSE06 missed the measured gap, mostly an edge of absorption, by 0.7 eV on average, and was usually too wide.", "The remaining notes are on the crystal's structure and ground state.", "In our tests on oxides, the gap in r²SCAN with a U missed measured ones by 0.5 eV on average, and was about as often too wide as too narrow.", "r²SCAN+U can choose the wrong magnetic order, or give one to a crystal that really has none."], "caution": "Some of these results are doubtful; see the notes after them.", "values": {"refractive_index_at_long_wavelengths": 2.5, "electronic_permittivity": 6.27, "refractive_index_at_589_nm": 2.79, "refractive_index_at_589_nm_by_polarisation": {"across c": 2.71, "along c": 2.95}, "birefringence_at_long_wavelengths": 0.221, "birefringence_at_589_nm": 0.247, "abbe_number": null, "onset_of_direct_absorption_at_1_per_μm_eV": 2.16, "onset_above_band_gap_eV": 0.48, "onset_of_direct_absorption_at_10_per_μm_eV": 2.75, "direct_absorption_at_589_nm_per_μm": 0.72, "efficiency_of_an_ideal_solar_cell_0.5_μm_thick_by_direct_absorption_percent": 15.2}, "structure": {"cell": {"a": 4.597, "c": 9.331}, "sites": [["Co", "2a", 0, 0, 0], ["Pt", "2a", 0, 0, 0.3338], ["Te", "2a", 0, 0, 0.669], ["O", "4c", 0.1897, 0.1897, 0.5045], ["O", "4c", 0.1923, 0.1923, 0.8286], ["O", "4c", 0.1995, 0.1995, 0.1682]], "relaxed_in": "r²SCAN+U (U = 2.3 eV on Co)", "starting_structure": "a calculated one from the Alexandria database"}, "ground_state": {"method": "r²SCAN+U", "program": "dft", "energy_above_hull_meV_per_atom": 0, "magnetic_order": "antiferromagnetic"}, "notes_on_the_results": {"notes": ["Every transition is moved up by 0.79 eV, which makes the least direct gap 1.79 eV, as in HSE06. The band gap in HSE06 is 1.68 eV, and without phonons nothing is absorbed between the two.", "The transition across r²SCAN+U's least direct gap is forbidden or nearly so: its Kane energy 2|p|²/m is under 0.01 eV. The first transition at that point whose mean Kane energy is 1 eV or more lies 2.91 eV higher.", "Direct absorption that is under 1 per μm, but can still matter in a thick piece, begins at the least direct gap of 1.79 eV.", "Some polarisation reaches 1 per μm at 2.10 eV, and at 2.34 eV all of them do, a spread of 0.24 eV. By axis, it is first reached at 2.11 eV across c and 2.33 eV along c.", "Up to 9 eV, the mean ε₂, smoothed, has peaks of 5.8 at 3.6 eV, 5.2 at 5.3 eV and 5.7 at 6.6 eV.", "Light of 589 nm lies above the direct gap, so the index there is the real part of a complex one, which we haven't tested and which can change fast with the wavelength. The mean index rises by 0.3172 from 656 to 486 nm, for an Abbe number of 5.7, which doesn't count, since the crystal absorbs at or near those wavelengths.", "Sunlight (AM1.5G) offers 23.0 mA/cm² above the band gap of 1.68 eV, of which a film 500 nm thick on a mirror, with no reflection at its front, absorbs 12.1 by direct transitions. With only the radiative loss of a perfect absorber with that gap, a film's efficiency would be 15.2%.", "The order of its spins splits polarisations that the given structure makes alike, so the spread of the onsets is unsure, and the birefringence may owe something to that order."]}, "run_times": {"this_property": ["HSE06 single point with band energies (36 atoms, 45 k-points, bands at 8 k-points, spin-polarised): 3.4 min on 32 vCPUs (AMD EPYC).", "r²SCAN+U single point with independent-particle optics, 2 runs (36 atoms, 96 k-points, spin-polarised): 2.0 min (1 k-point for the optics, 84 empty bands) and 49 min (133 empty bands) on 16 vCPUs (AMD EPYC).", "Together these used 15 vCPU-hours."]}}